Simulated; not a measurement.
{"formula": "Sr6ZnIn5", "space_group": "Cmmm", "property": "orbital make-up of the electronic states", "method": {"name": "r²SCAN, with Löwdin's projections of the states", "program": "our DFT code", "known_error": "In our tests on 61 crystals, our DFT code and VASP agreed within 0.05 eV on a centre and 1 point on a share nine times in ten, but another choice of orbitals often changes a share by 10 to 60% of itself, and typically moves a centre by 0.1 eV, or by 0.3 for an early metal's d and 0.7 for a metal's p."}, "notes": ["Our DFT code projects the states on free atoms' orbitals, made orthogonal by Löwdin's method, and our own script averages over energy, so counts and shares are approximate.", "A shell's centre is the mean energy of the middle 80% of its filled states, over all its element's atoms, and its marks are the means around their 10% and 90% points. Its count includes its share of the bonds, so a formally empty shell has one too.", "In our tests against measurement (in arXiv:1505.05245 and arXiv:2007.11150), r²SCAN put the d states of Zn and Cd 1.6 to 3.2 eV too high.", "Energies are from the Fermi level, and states are counted down to −17 eV. A shell may have gaps between its marks, so its centre is a mean and needn't be a level. Weight in a distant band can pull a mark far out, and the centre too.", "Densities of states are of both spins, and are converged to about 5%, except beside narrow peaks and in dips. Those at the Fermi level are averaged over about 0.1 eV, so beside a steep edge they take in its tail.", "The rest of the states lies in shells that aren't named, such as most elements' outer s, or in no orbital, as between the atoms. Most metals' empty p shells aren't projected on, so their neighbours' counts and shares take in part of that weight.", "The empty d shell of Sr is projected on for the shares, and not for the counts.", "The d shell of Sr is wide enough to take in part of the neighbours' states, so its weight at the Fermi level can be too high.", "These states are calculated without spin–orbit coupling, which would split In 5p."], "structure": {"cell": {"a": 5.701, "b": 17.107, "c": 8.074}, "sites": [["Sr", "4k", 0, 0, 0.2441], ["Sr", "8n", 0, 0.3363, 0.2474], ["Zn", "2b", 0.5, 0, 0], ["In", "2c", 0.5, 0, 0.5], ["In", "4i", 0, 0.1694, 0], ["In", "4j", 0, 0.1682, 0.5]], "relaxed_in": "r²SCAN", "starting_structure": "a calculated one from the Alexandria database"}, "values": {"filled_shells": {"Zn 3d": {"electrons_per_atom": 10.0, "centre_eV": -7.2, "lower_mark_eV": -7.2, "upper_mark_eV": -7.2}, "In 5s": {"electrons_per_atom": 1.6, "centre_eV": -5.15, "lower_mark_eV": -6.2, "upper_mark_eV": -2.9}, "In 5p": {"electrons_per_atom": 2.8, "centre_eV": -1.18, "lower_mark_eV": -3.3, "upper_mark_eV": -0.3}}, "states_at_the_fermi_level_per_eV_per_atom": 0.52, "mean_states_per_eV_per_atom_in_ranges_from_the_fermi_level": {"−1.5 to 0 eV": 0.73, "−0.3 to 0 eV": 0.57, "0 to 0.3 eV": 0.53, "0 to 1.5 eV": 0.52}, "shares_at_the_fermi_level_percent": {"In 5p": 48, "Sr 4d": 40, "In 5s": 3, "the rest": 8}, "states_at_the_fermi_level_per_eV_per_atom_of_its_element": {"Sr 4d": 0.42, "Zn 3d": 0.004, "In 5s": 0.04, "In 5p": 0.6}}, "ground_state": {"method": "r²SCAN", "program": "our DFT code", "energy_above_hull_meV_per_atom": 29, "magnetic_order": "none"}, "notes_on_the_results": {"notes": ["Within 1.5 eV of the Fermi level the density of states, per eV and atom and averaged over about 0.1 eV, is highest (1.09) at −1.20 eV. It stays above half of that from −1.48 to −0.43 eV. Within 1.5 eV of the Fermi level it is lowest (0.44) at +0.50 eV."]}, "run_times": {"this_property": ["Our DFT code, r²SCAN single point with density of states, 2 runs (12 atoms, 245 k-points, 1,152-point k-mesh for the density of states): 51 to 53 s each on 16 vCPUs (AMD EPYC).", "Of these, the runs added for the analysis of the shells (methods run: r²SCAN) used 14 vCPU-minutes.", "Of these, the runs added for the analysis of the Fermi level (methods run: r²SCAN) used 14 vCPU-minutes.", "A calculation may also rest on runs that weren't added for it."]}}